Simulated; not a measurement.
{"formula": "CoPtGe2", "space_group": "P2_1/m", "property": "relaxed structure and formation energy", "method": {"name": "r²SCAN", "program": "our DFT code", "known_error": "On alloys and other crystals with few anions or none in our tests, it missed measured formation enthalpies by 0.05 eV per atom and volumes by 1.5% on average. Its competing phases and elements may have used one too. Put on one zero, their energies agreed within 0.13 meV per atom in nine of ten, but about one magnetic run in fifty ended in another state."}, "notes": ["A learned potential took the relaxation's first steps, and DFT finished it. No distortion of lower symmetry was looked for, except any that an order of spins or orbitals brings, so the crystal may be unstable against one.", "The values with spin–orbit coupling rest on a further run, with no atom moved. All the others leave it out. In our tests on six compounds, our DFT code and VASP differed by 0.01 eV per atom on average in the coupling's effect on the formation energy.", "The hull is built from a list of measured and predicted phases of these elements, in the same method. Most of those were relaxed by a learned potential and then loosely by DFT, which in a few left the potential's cell as it was.", "In our tests the cohesive energies of 22 transition metals missed by 0.4 eV per atom on average, and a compound carries its elements' errors in proportion.", "The states at the Fermi level are averaged over about 0.1 eV.", "A label such as Ge1 counts that element's sites, in the structure's order.", "The formation energy is relative to ferromagnetic fcc Co (lower in r²SCAN than its usual form), fcc Pt and diamond Ge.", "Our list of phases has no other structure of this formula, so none was compared.", "r²SCAN puts the magnetic metals Cr, Fe and Co too low in energy beside many of their compounds, so one that has been made can seem unstable, most of all where that element is among its competing phases. In our tests, the formation energies of CoSb, Co₂P, Zr₂Co, HfCo₂, FeGe, FeSi and Cr₃Si lay about 0.1 to 0.2 eV per atom above measured ones, but those of Pt's alloys with Cr or Fe (CrPt₃, FePt, FePt₃ and Fe₃Pt) lay about as far below."], "values": {"formation_energy_eV_per_atom": -0.312, "energy_above_hull_meV_per_atom": 0, "cohesive_energy_eV_per_atom": 4.85, "band_gap_eV": 0.0, "states_at_fermi_level_per_eV_per_atom": 0.19, "unenhanced_sommerfeld_coefficient_mJ_per_K2_per_mol_of_atoms": 0.44, "density_g_per_cm3": 11.36, "volume_Å3_per_atom": 14.59, "magnetic_order": "none", "formation_energy_with_spin_orbit_eV_per_atom": -0.299, "band_gap_with_spin_orbit_eV": 0.0, "states_at_fermi_level_with_spin_orbit_per_eV_per_atom": 0.18, "dimensions_of_bonding": 3, "is_polar": false, "nearest_neighbours_Å": {"Co–Ge": 2.31, "Pt–Ge": 2.5}, "neighbours": {"Co": "6 Ge at 2.31 to 2.51 Å and 2 Pt at 2.73 and 2.75 Å", "Pt": "6 Ge at 2.50 to 2.62 Å, 2 Co at 2.73 and 2.75 Å and 2 Pt at 3.08 Å", "Ge1": "3 Co (2 at 2.39 and 1 at 2.51 Å), 3 Pt (1 at 2.50 and 2 at 2.62 Å) and 2 Ge at 2.74 Å", "Ge2": "3 Co (1 at 2.31 and 2 at 2.44 Å) and 3 Pt (2 at 2.51 and 1 at 2.57 Å)"}, "shortest_distances_of_other_pairs_Å": {"Co–Co": 3.05}, "lowest_mixture_of_other_formulas": [{"formula": "CoPt3Ge4", "space_group": "Pm", "share_of_atoms": 0.667, "formation_energy_eV_per_atom": -0.392, "structure_is_by_analogy": true}, {"formula": "CoGe", "space_group": "Pnma", "share_of_atoms": 0.333, "formation_energy_eV_per_atom": -0.104, "structure_is_by_analogy": true}], "energy_above_that_mixture_meV_per_atom": -16}, "structure": {"cell": {"a": 5.361, "b": 3.56, "c": 6.114, "beta": 90.4}, "sites": [["Co", "2e", 0.0026, 0.25, 0.2979], ["Pt", "2e", 0.5004, 0.25, 0.2053], ["Ge", "2e", 0.1683, 0.25, 0.9156], ["Ge", "2e", 0.7186, 0.25, 0.5809]], "relaxed_in": "r²SCAN", "before_relaxation": {"source": "a guess, made by putting other elements into another crystal's structure, and relaxing or resizing it with learned potentials", "space_group": "P2_1/m", "cell": {"a": 5.339, "b": 3.584, "c": 6.106, "beta": 90.47}, "sites": [["Co", "2e", 0.0035, 0.25, 0.2947], ["Pt", "2e", 0.5023, 0.25, 0.2072], ["Ge", "2e", 0.1698, 0.25, 0.9136], ["Ge", "2e", 0.7214, 0.25, 0.5825]]}}, "notes_on_the_results": {"notes": ["The relaxed crystal is itself among the listed phases, one built by analogy with a form of RhPtGe₂.", "No lower state came from starting with parallel or opposed spins."]}, "run_times": {"relaxation_and_ground_state": ["The learned potential PET-OMat, first guess at the structure, which DFT may not use (8 atoms): 12 s on 4 vCPUs (AMD EPYC).", "Our DFT code, r²SCAN single point, 7 runs (8 atoms): from 13 s (288 k-points, light settings) to 50 s (280 k-points, spin-polarised, light settings) on 4 vCPUs (AMD EPYC), summing to 2.5 min.", "Our DFT code, r²SCAN single point, 5 runs: from 12 s (8 atoms, 720 k-points) to 32 s (16 atoms, 144 k-points, spin-polarised, light settings) on 16 vCPUs (AMD EPYC), summing to 96 s.", "Our DFT code, r²SCAN relaxation (8 atoms, 300 k-points, 9 steps): 16 s on 16 vCPUs (AMD EPYC).", "Our DFT code, r²SCAN single point with band energies (8 atoms, 400 k-points, bands at 497 k-points): 17 s on 16 vCPUs (AMD EPYC).", "Our DFT code, r²SCAN single point with density of states (8 atoms, 160 k-points, 1,280-point k-mesh for the density of states): 10 s on 16 vCPUs (AMD EPYC).", "Our DFT code, r²SCAN+SOC single point with density of states (8 atoms, 160 k-points, 1,280-point k-mesh for the density of states): 34 s on 16 vCPUs (AMD EPYC).", "Together these used 57 vCPU-minutes."]}}